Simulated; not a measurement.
{"title": "On HfF₄(100) with one added HfF₄ unit, one Hf atom takes 1 hfac in exchange for the surface's halide", "sort": "ligand exchange", "process": "A model of a step in thermal atomic layer etching. Materials and reagents are varied systematically, so this pair needn't be a known or workable etch.", "surface": "HfF₄(100) with one added HfF₄ unit. The reacting atom is the added Hf. As prepared it has 6 F as neighbours, of which 2 F are terminal. But the starting surface here is a rebuilt form that a search found, 0.09 eV below the prepared one in r²SCAN+rVV10, in which the Hf atom has 6 F as neighbours.", "notation": "Each energy is that of its equation's right side less the left, so it's negative where energy is released. What isn't in square brackets is a gas. hfac is hexafluoroacetylacetonate.", "series": [{"series": "On fluorides and fluorinated surfaces, a metal atom takes 1 hfac in exchange for the surface's halide", "what_changes": "the surface", "here": "HfF₄(100) with one added HfF₄ unit"}, {"series": "On surfaces of HfF₄, a metal atom takes 1 hfac in exchange for the surface's halide", "what_changes": "the face or the site", "here": "HfF₄(100) with one added HfF₄ unit"}, {"series": "On HfF₄(100) with one added HfF₄ unit, one Hf atom takes 1 of an anionic ligand in exchange for the surface's halide", "what_changes": "the ligand", "here": "hfac"}, {"series": "On HfF₄(100) with one added HfF₄ unit, one Hf atom takes one hfac after another", "what_changes": "their number", "here": 1}], "method": {"slab": "The slab was cut from the crystal, at r²SCAN+rVV10's lattice, as a stoichiometric and nonpolar one whose ending the learned potential PET-MAD chose. Both its sides were relaxed in r²SCAN+rVV10 before its lowest atoms were held. One formula unit was then put on top, in the lowest place that the potential found, as a model of a rough surface. A search with that potential then led to a lower form of its top, which DFT confirmed and relaxed. For this record DFT relaxed all but the 54 held atoms of the slab's 165 (Hf₃₃F₁₃₂), in a periodic cell of 12.51 by 12.51 Å at 104° (1.52 nm²) that is 35 Å high.", "dft": "Plane-wave PAW DFT in our DFT code, with a cutoff of 570 eV (around which the plane waves fade out), the Γ point alone, Gaussian smearing of 0.02 eV and a dipole correction. Each gas is one molecule in a box, at the same cutoff. Structures were converged on r²SCAN+rVV10's own forces, to 0.03 eV/Å unless a doubt says otherwise, by our optimiser, in which a learned potential only chooses the next point. Each energy is then a single point with a search for lower electronic states, magnetic ones included. The values in HSE06-D3(BJ), rev-vdW-DF2, RPBE and ωB97M-V are such single points on r²SCAN+rVV10's structures, and not those methods' own minima or saddles. RPBE has no dispersion term, so can put a state that dispersion binds, as it does a large adsorbed molecule, far too high.", "search": "Each changed surface was searched with the potential PET-MAD-S 1.6, learned from r²SCAN without spin, with D3(BJ) added, in 144 to 480 relaxations from random starts, short hot dynamics, ligands placed anew and hops of anions. Only forms in which every ligand is whole and bonded to the reacting atom, and no other metal atom has moved by over 1.6 Å, were counted. Those counts include a deeper search, from new starts and with more moves of anions, for the surface without its Hf atom and 4 F. The vacancy was also searched without the limit on moves, which gained 0.1 eV at most. More starts were then made from these states' forms and their relatives' (with other ligands, or more or fewer, on this slab or a like one), and most were first relaxed and ranked with a second learned potential. Such a start led DFT to the given form of [the starting surface]. This record's counts and times leave out that ranking, and the starts that weren't kept. Molecules' shapes and spins were searched with the learned potential OrbMol-v2. DFT relaxed the lowest one or few of each, and its own lowest is given. A lower form may exist.", "crystal": "The bulk crystal is HfF₄ in the space group C2/c, relaxed in r²SCAN+rVV10, with a 3×3×4 mesh of k-points."}, "known_errors": ["This sort missed our check against the temperatures at which chlorosilanes and TiCl₄ begin to etch fluoride powders, which tests only an order. Over 17 cases, the energy of an atom's whole removal from one flat face in r²SCAN+rVV10 put 28 of 38 like pairs (74%) in the measured order, where the mark was 75% and chance gives 50%. Those cases rest on seven slabs, and no other ligand or sort of surface was tested.", "A search with twice the effort and another seed led DFT to a form of one of the changed surfaces over 0.1 eV lower in 11 of 46 repeated cases (by up to 1.33 eV). Those repeats were made without any deeper search. On halides, slabs with 1.5 to 2.1 times the atoms changed 12 cases' energies by 0.076 eV on average (2.1% of their mean size), and by at most 0.22. VASP, on the same structures and where it found the same total moments, changed 26 cases' energies by 0.035 eV on average (1.3% of their mean size), and by at most 0.18. A finer k-mesh changed 24 cases' energies by 0.007 eV on average (0.2% of their mean size), and by at most 0.08.", "With two or more ligands on the atom, one search alone can miss a far lower form. ", "Molecules and crystals passed our check of the changes between like cases, against measured or tabulated enthalpies, which include the vibrations that these energies lack. r²SCAN+rVV10's mean errors, with their shares of the enthalpies' mean size, were 0.17 eV (5%) for 19 sublimations of halides, 0.10 eV (9%) for 13 gaseous dimers and adducts, 0.31 eV (33%) for 9 gas reactions that each exchange two to four F for Cl (half of it from InF₃ alone) and 0.33 eV (35%) for 4 reactions that form gaseous acetylacetonates. In the first two groups its values mostly lie above the enthalpies. On r²SCAN+rVV10's structures the four shares were 4, 8, 50 and 52% in HSE06-D3(BJ); 11, 10, 39 and 46% in rev-vdW-DF2; 43, 42, 41 and 53% in RPBE; 4, 5, 35 and 24% in ωB97M-V.", "Energies are electronic ones, extrapolated to no smearing, with no zero-point, thermal or entropy terms and no spin–orbit coupling. They hold for this slab and coverage, and the slab's size wasn't varied for this case.", "These are differences between minima. No barrier was calculated, nor any decomposition of the ligands, and each gas is the one written molecule, though some would condense or form larger ones."], "values": [{"quantity": "energy to take up the last ligand from its acid", "definition": "[the starting surface] + Hhfac → [the surface with 1 hfac on its Hf atom and 1 F fewer] + HF", "eV": {"r²SCAN+rVV10": -0.57, "HSE06-D3(BJ)": -0.74, "rev-vdW-DF2": -0.68, "RPBE": -0.59, "ωB97M-V": -0.61}, "agreement": "The 4 methods with dispersion agree on the sign, and span 0.17 eV, or 30% of r²SCAN+rVV10's value. RPBE, without dispersion, has the same sign as r²SCAN+rVV10."}, {"quantity": "energy for the atom to leave with its ligands", "definition": "[the surface with 1 hfac on its Hf atom and 1 F fewer] → [the surface without its Hf atom and 4 F] + HfF₃(hfac)", "eV": {"r²SCAN+rVV10": 2.65, "HSE06-D3(BJ)": 2.23, "rev-vdW-DF2": 1.93, "RPBE": 0.01, "ωB97M-V": 2.71}, "agreement": "The 4 methods with dispersion agree on the sign, and span 0.78 eV, or 29% of r²SCAN+rVV10's value."}, {"quantity": "energy for the atom to leave as its plain halide", "definition": "[the starting surface] → [the surface without its Hf atom and 4 F] + HfF₄", "eV": {"r²SCAN+rVV10": 2.21, "HSE06-D3(BJ)": 1.61, "rev-vdW-DF2": 1.27, "RPBE": -0.78, "ωB97M-V": 2.27}, "agreement": "The 4 methods with dispersion agree on the sign, and span 1.00 eV, or 45% of r²SCAN+rVV10's value. RPBE, without dispersion, has the opposite sign to r²SCAN+rVV10."}, {"quantity": "energy of the whole removal from this site", "definition": "[the starting surface] + Hhfac → [the surface without its Hf atom and 4 F] + HfF₃(hfac) + HF", "eV": {"r²SCAN+rVV10": 2.08, "HSE06-D3(BJ)": 1.49, "rev-vdW-DF2": 1.25, "RPBE": -0.58, "ωB97M-V": 2.09}, "agreement": "The 4 methods with dispersion agree on the sign, and span 0.84 eV, or 40% of r²SCAN+rVV10's value. RPBE, without dispersion, has the opposite sign to r²SCAN+rVV10."}, {"quantity": "energy of the whole removal from the bulk crystal", "definition": "[one Hf atom's share of the bulk crystal] + Hhfac → HfF₃(hfac) + HF", "eV": {"r²SCAN+rVV10": 2.59, "HSE06-D3(BJ)": 2.27, "rev-vdW-DF2": 1.96, "RPBE": 0.69, "ωB97M-V": 2.6}, "agreement": "The 4 methods with dispersion agree on the sign, and span 0.64 eV, or 25% of r²SCAN+rVV10's value. RPBE, without dispersion, has the same sign as r²SCAN+rVV10."}], "notes": ["HSE06-D3(BJ), rev-vdW-DF2 and above all RPBE put the prepared surface below the rebuilt one, which shifts their values wherever only one side is rebuilt.", "With 1 hfac, 1 of the surface's own F has gone to a new site, and that state's energy includes this, on which the methods can differ much."], "states": {"about": "All of these are r²SCAN+rVV10's, unless a key names another method. An atom's number is its place in the cell, and a bonded neighbour is any atom within about 1.3 times the sum of the covalent radii. A slab's gap and edges are those of the whole thin slab at its k-points, surface states and underside included, so they aren't the material's own. Where a molecule has no bound empty level, its LUMO is a state of its box. The dipole is the whole cell's, and is positive where its positive end is on top. Numbers differ from state to state. Positions are those of the reacting atom, its ligands and their bonded neighbours, or of the atoms around a vacancy, with the vacuum along +z.", "each": [{"state": "the starting surface", "formula": "Hf₃₃F₁₃₂", "other_starts_relaxed_by_dft_lie_higher_by_eV": [0.09], "bonded_neighbours_Å": {"Hf161": "F165 1.88, F150 1.98, F163 2.03, F162 2.05, F144 2.06, F164 2.07"}, "bonds_that_tie_it_to_the_surface_Å": {"Hf161": [1.98, 2.03, 2.05, 2.06, 2.07]}, "bader_charges_e": {"Hf161": 2.91}, "gap_eV": {"r²SCAN+rVV10": 5.83, "HSE06-D3(BJ)": 7.43}, "band_edges_from_the_vacuum_eV": {"r²SCAN+rVV10": {"highest_filled": -10.15, "lowest_empty": -4.32}, "HSE06-D3(BJ)": {"highest_filled": -11.32, "lowest_empty": -3.89}}, "dipole_e_Å": 0.37, "positions_Å": "F144 2.66 -0.51 17.29; F150 2.11 -2.61 18.68; Hf161 2.89 -0.89 19.29; F162 3.44 1.08 19.09; F163 0.98 -0.21 19.30; F164 4.79 -1.47 18.71; F165 3.14 -1.11 21.14"}, {"state": "the surface with 1 hfac on its Hf atom and 1 F fewer", "formula": "Hf₃₃C₅HO₂F₁₃₇", "other_starts_relaxed_by_dft_lie_higher_by_eV": [0.03, 0.05, 0.11], "bonded_neighbours_Å": {"Hf161": "F162 1.88, F163 2.05, F150 2.05, F144 2.11, O177 2.04, O165 2.08"}, "bonds_that_tie_it_to_the_surface_Å": {"Hf161": [2.05, 2.05, 2.11]}, "ligands'_bonds_to_metal_atoms_Å": ["hfac: O165–Hf161 2.08, O177–Hf161 2.04"], "rise_from_its_starting_place_Å": 0.75, "bader_charges_e": {"Hf161": 2.87, "O165": -1.22, "O177": -1.22, "sum over the ligands": -0.61}, "gap_eV": {"r²SCAN+rVV10": 3.44, "HSE06-D3(BJ)": 4.3}, "band_edges_from_the_vacuum_eV": {"r²SCAN+rVV10": {"highest_filled": -8.24, "lowest_empty": -4.8}, "HSE06-D3(BJ)": {"highest_filled": -8.79, "lowest_empty": -4.48}}, "dipole_e_Å": 0.51, "positions_Å": "F144 3.53 1.48 19.21; F150 4.05 -1.06 18.39; Hf161 3.03 -0.40 20.05; F162 2.26 0.62 21.44; F163 1.34 -0.45 18.89; O165 4.90 -0.63 20.93; C166 5.53 -1.70 21.21; C167 7.02 -1.50 21.53; F168 7.12 -1.15 22.83; F169 7.55 -0.53 20.80; F170 7.71 -2.62 21.35; C171 4.97 -2.96 21.34; C172 3.60 -3.14 21.21; C173 3.02 -4.54 21.50; F174 3.41 -4.94 22.73; F175 3.49 -5.42 20.62; F176 1.70 -4.53 21.47; O177 2.76 -2.23 20.90; H178 5.59 -3.81 21.58"}, {"state": "Hhfac", "formula": "C₅H₂O₂F₆", "bonded_neighbours_Å": {"H1": "O14 1.01"}, "bader_charges_e": {"H1": 0.65, "O14": -1.16}}, {"state": "HF", "formula": "HF", "bonded_neighbours_Å": {"H1": "F2 0.92"}, "bader_charges_e": {"H1": 0.72, "F2": -0.72}}, {"state": "the surface without its Hf atom and 4 F", "formula": "Hf₃₂F₁₂₈", "other_starts_relaxed_by_dft_lie_higher_by_eV": [0.29], "bonded_neighbours_Å": {"F144": "Hf24 1.88", "F149": "Hf32 1.87", "F160": "Hf29 1.87", "Hf24": "F144 1.88, F145 1.91, F123 2.11, F118 2.12, F132 2.16, F117 2.19, F133 2.23", "Hf25": "F143 1.87, F133 2.01, F119 2.02, F110 2.02, F124 2.04, F116 2.11", "Hf32": "F149 1.87, F111 2.06, F138 2.06, F135 2.07, F115 2.09, F140 2.13, F137 2.18", "Hf27": "8 F at 2.06 to 2.13"}, "gap_eV": {"r²SCAN+rVV10": 6.04, "HSE06-D3(BJ)": 7.61}, "dipole_e_Å": 0.0, "positions_Å": "Hf24 2.93 2.69 17.87; Hf25 -0.49 0.46 17.83; Hf27 2.47 -0.37 15.09; Hf32 2.19 -4.04 16.97; F144 3.65 1.93 19.43; F149 2.15 -3.84 18.83; F160 5.85 -2.02 18.85"}, {"state": "HfF₃(hfac)", "formula": "HfC₅HO₂F₉", "other_starts_relaxed_by_dft_lie_higher_by_eV": [0.0], "bonded_neighbours_Å": {"Hf1": "F4 1.89, F3 1.89, F2 1.90, O17 2.11, O5 2.18"}, "bader_charges_e": {"Hf1": 2.79, "F2": -0.7, "F3": -0.69, "F4": -0.69, "O5": -1.22, "O17": -1.23}, "homo_lumo_gap_eV": {"r²SCAN+rVV10": 3.58, "HSE06-D3(BJ)": 4.43}, "positions_Å": "Hf1 10.04 11.25 8.16; F2 9.08 12.62 9.05; F3 9.76 11.74 6.36; F4 11.80 11.60 8.76; O5 10.71 9.30 7.46; C6 10.38 8.11 7.67; C7 11.19 7.07 6.89; F8 12.49 7.19 7.19; F9 11.04 7.28 5.58; F10 10.81 5.82 7.17; C11 9.35 7.70 8.52; C12 8.62 8.64 9.22; C13 7.49 8.21 10.16; F14 7.35 6.88 10.20; F15 7.75 8.64 11.40; F16 6.34 8.74 9.76; O17 8.78 9.90 9.17; H18 9.13 6.65 8.64"}, {"state": "HfF₄", "formula": "HfF₄", "bonded_neighbours_Å": {"Hf1": "F5 1.89, F2 1.89, F4 1.89, F3 1.89"}, "bader_charges_e": {"Hf1": 2.78, "F5": -0.69}}]}, "run_times": ["r²SCAN+rVV10 relaxation in our DFT code, with the learned potential PET-MAD choosing the steps, 10 runs (160 to 178 atoms): 95 to 453 s each on 16 vCPUs (AMD EPYC, AMD EPYC 9755, Intel Xeon).", "r²SCAN+rVV10 single point in our DFT code, with a search for lower electronic states, 10 runs (160 to 178 atoms): 277 to 598 s each on 16 vCPUs (AMD EPYC, AMD EPYC 9755, Intel Xeon).", "search for low forms with the learned potential PET-MAD and D3(BJ), 5 runs (160 to 178 atoms): 2,213 to 6,063 s each on 16 vCPUs (AMD EPYC, Intel Xeon).", "search for low forms with the learned potential PET-MAD and D3(BJ) (165 atoms): 3,298 s on 32 vCPUs (AMD EPYC).", "rev-vdW-DF2 single point in our DFT code, with a search for lower electronic states, 4 runs (160 to 178 atoms): 113 to 202 s each on 16 vCPUs (AMD EPYC, AMD EPYC 9755, Intel Xeon).", "RPBE single point in our DFT code, with a search for lower electronic states, 4 runs (160 to 178 atoms): 76 to 244 s each on 16 vCPUs (AMD EPYC, AMD EPYC 9755).", "HSE06-D3(BJ) single point in our DFT code, with a search for lower electronic states (165 atoms): 26 s on one H100.", "ωB97M-V single point in our DFT code, with a search for lower electronic states (165 atoms): 86 s on one H100.", "HSE06-D3(BJ) single point in our DFT code, with a search for lower electronic states, 3 runs (160 to 178 atoms): 26 to 28 s each on one H200.", "ωB97M-V single point in our DFT code, with a search for lower electronic states, 3 runs (160 to 178 atoms): 71 to 130 s each on one H200.", "search for a molecule's low forms with the learned potential OrbMol-v2, 4 runs (2 to 18 atoms): 16 to 82 s each on 8 vCPUs (AMD EPYC, Intel Xeon).", "r²SCAN+rVV10 relaxation of a molecule in our DFT code, with the learned potential OrbMol-v2 choosing the steps, 5 runs (2 to 18 atoms): 12 to 83 s each on 16 vCPUs (AMD EPYC).", "r²SCAN+rVV10 single point of a molecule in our DFT code, with a search for lower electronic states, 3 runs (15 to 18 atoms): 29 to 59 s each on 16 vCPUs (AMD EPYC).", "rev-vdW-DF2 single point of a molecule in our DFT code, with a search for lower electronic states, 2 runs (15 to 18 atoms): 20 to 29 s each on 16 vCPUs (AMD EPYC).", "RPBE single point of a molecule in our DFT code, with a search for lower electronic states, 2 runs (15 to 18 atoms): 13 to 22 s each on 16 vCPUs (AMD EPYC).", "HSE06-D3(BJ) single point of a molecule in our DFT code, with a search for lower electronic states, 3 runs (5 to 18 atoms): 11 to 19 s each on one H200.", "ωB97M-V single point of a molecule in our DFT code, with a search for lower electronic states, 2 runs (15 to 18 atoms): 22 to 31 s each on one H200.", "r²SCAN+rVV10 single point of a molecule in our DFT code, with a search for lower electronic states, 2 runs (2 to 5 atoms): 32 to 57 s each on 8 vCPUs (AMD EPYC).", "rev-vdW-DF2 single point of a molecule in our DFT code, with a search for lower electronic states, 2 runs (2 to 5 atoms): 18 to 22 s each on 8 vCPUs (AMD EPYC).", "RPBE single point of a molecule in our DFT code, with a search for lower electronic states, 2 runs (2 to 5 atoms): 9 to 11 s each on 8 vCPUs (AMD EPYC).", "HSE06-D3(BJ) single point of a molecule in our DFT code, with a search for lower electronic states (2 atoms): 19 s on 8 vCPUs (AMD EPYC).", "ωB97M-V single point of a molecule in our DFT code, with a search for lower electronic states (2 atoms): 66 s on 8 vCPUs (AMD EPYC).", "ωB97M-V single point of a molecule in our DFT code, with a search for lower electronic states (5 atoms): 17 s on one H100.", "r²SCAN+rVV10 single point of the bulk crystal in our DFT code, with a search for lower electronic states (30 atoms): 32 s on 16 vCPUs (AMD EPYC).", "rev-vdW-DF2 single point of the bulk crystal in our DFT code, with a search for lower electronic states (30 atoms): 13 s on 16 vCPUs (AMD EPYC).", "RPBE single point of the bulk crystal in our DFT code, with a search for lower electronic states (30 atoms): 12 s on 16 vCPUs (AMD EPYC).", "HSE06-D3(BJ) single point of the bulk crystal in our DFT code, with a search for lower electronic states (30 atoms): 26 s on one H200.", "ωB97M-V single point of the bulk crystal in our DFT code, with a search for lower electronic states (30 atoms): 43 s on one H200."]}